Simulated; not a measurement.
{"formula": "Sr3Cu2Zn2As4", "space_group": "P-3m1", "property": "surface energy and work function", "of": {"face": "(1 0 -1 0)", "termination": "half a plane of Sr, with CuZnAs2 at 1.22 Å beneath it as cut"}, "method": {"name": "r²SCAN on a slab", "program": "dft", "known_error": "In our r²SCAN tests, work functions were 0.2 eV too low on average and up to 0.7 (37 faces of 16 crystals), and five elements' mean surface energies within 21% of measurement; compounds' are untested."}, "notes": ["The surface stress is rough: in our test on one face of a metal, it went from 0.8 to 1.9 N/m with the mesh and the thickness.", "The cut leaves half of one plane on each side, and a face that ends in a whole plane can have very different values.", "The cut breaks 13.4 Sr–As (3.14 to 3.25 Å), 3.0 Cu–As (2.45 Å) and 3.0 Zn–As (2.55 Å) bonds per nm², besides 1.5 Zn–Zn (3.08 Å) contacts, for the two new faces together.", "The slab is bare and stoichiometric. A learned potential (PET-OMat) chose its cut and starting positions, from which r²SCAN relaxed it. A reconstruction may have been missed, and no other thickness was tried."], "caution": "Some of these results are doubtful; see the notes after them.", "structure": {"cell": {"a": 4.236, "c": 15.816}, "sites": [["Sr", "1a", 0, 0, 0], ["Sr", "2c", 0, 0, 0.271], ["Cu", "2d", "1/3", "2/3", 0.1364], ["Zn", "2d", "1/3", "2/3", 0.5593], ["As", "2d", "1/3", "2/3", 0.3957], ["As", "2d", "1/3", "2/3", 0.8645]], "relaxed_in": "r²SCAN", "starting_structure": "a calculated one from the Open Quantum Materials Database", "slab": {"atoms": 66, "thickness_A": 11.0, "surface_cell": {"a": 8.47, "b": 15.82, "gamma": 90.0}}}, "values": {"surface_energy_J_per_m2": 0.96, "work_function_eV": null, "tensile_surface_stress_averaged_over_directions_N_per_m": -0.2, "outer_atoms_move_out_from_slab_middle_A": {"Sr": -0.2}}, "ground_state": {"method": "r²SCAN", "program": "dft", "energy_above_hull_meV_per_atom": 0, "magnetic_order": "none"}, "notes_on_the_results": {"notes": ["The crystal has next to no gap, but the slab has one of 0.53 eV, and its Fermi level is taken at the middle of that. So its levels are unreliable, and aren't given as values.", "The remaining notes are on the crystal's structure and ground state.", "The ground state's bands, in r²SCAN, touch or overlap only slightly, and that functional can close a real gap."]}, "run_times": {"this_property": ["The learned potential PET-OMat, first guess at the structure, which DFT may not use (11 atoms): 11 s on 4 vCPUs (AMD EPYC).", "The learned potential PET-OMat, screening and relaxations of candidate slabs, 3 runs (at most 112 atoms): from 58 s (1 face) to 4.4 min (13 faces) on 16 vCPUs, summing to 6.4 min.", "r²SCAN relaxation in a fixed cell, 3 runs (cell with vacuum): from 9 s (11 atoms, 81 k-points, 4 steps) to 8.8 min (66 atoms, 15 k-points, 5 steps) on 16 vCPUs, summing to 10 min.", "r²SCAN single point (11 atoms, 169 k-points, cell with vacuum): 18 s on 4 vCPUs (Intel Xeon).", "r²SCAN single point, 5 runs: from 9 s (11 atoms, 845 k-points) to 2.6 min (66 atoms, 28 k-points, cell with vacuum) on 16 vCPUs (AMD EPYC), summing to 6.2 min.", "r²SCAN single point with band energies (11 atoms, 169 k-points, bands at 16 k-points, cell with vacuum): 24 s on 4 vCPUs (Intel Xeon).", "r²SCAN single point with band energies (66 atoms, 28 k-points, bands at 17 k-points, cell with vacuum): 5.1 min on 16 vCPUs (Intel Xeon).", "Together these used 7.5 vCPU-hours.", "These runs were for 3 cuts of its faces together."]}}